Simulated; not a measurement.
{"material": "amorphous Sn₄₅Zn₂₁Ga₂₀Zr₁₄ oxide", "family": "amorphous oxide semiconductors", "design": {"base": "Sn", "second": "Zr", "second_percent": 14, "third": "Ga", "third_percent": 20, "fourth": "Zn", "fourth_percent": 21}, "nominal_atomic_percent": {"Ga": 7.43, "O": 62.83, "Sn": 16.73, "Zn": 7.81, "Zr": 5.2}, "method": "One cell of this glass, which learned potentials quenched from the melt and DFT then relaxed. One cell's values scatter about the glass's. Springs kept the hot anions from pairing. So fast a quench leaves more disorder than a real glass has, and the composition may really crystallise or unmix. VASP then calculated the cells in r²SCAN+rVV10 at one k-point, without spin. A cell counts as relaxed if no force is over 0.15 eV/Å. A learned potential proposes how the ions follow a strain or a field, and directions in which it slides are pinned. That can leave one cell's modulus a fifth too high. The moduli are Voigt's averages, an upper bound. Neighbours are counted within 1.32 times the cation's usual distance to its three nearest anions, and their means are over the cations. The mean bond length averages each kind of bond's median. The formation energy is from the elements' crystals and molecules, whose runs had their own cutoff and k-meshes, with no correction. The electrons' responses are plain r²SCAN's. ε∞ is from our DFT code, by perturbation theory on a 3×3×3 mesh, with the cells as VASP had relaxed them. The ions' part of κ is VASP's, with Born charges from a finite field at one k-point. The spectrum is VASP's, of independent electrons on a 3×3×3 mesh, with the empty bands raised by HSE06's shift. Tauc's line is fitted where α is 30,000 to 200,000 per cm, and no gap is given where it ends well below the cells' lowest transitions. The index is at 633 nm, from our DFT code's ε∞, with that spectrum's dispersion.", "check_against_measurements": {"summary": "Against measurements on dense films and bulk glasses of oxides and oxynitrides, this method's mean error, and its root-mean-square error in a change, were: density 1% low and 5% (45 cases); Young's modulus 18% low and 21% (29 cases); index 1% high and 3% (34 cases); dielectric constant κ 3% low and 37% (76 cases); Tauc gap 13% low and 23% (31 cases, and 1 with no value). Over amorphous materials of all sorts, they were 1% high and 2% for 50 bond lengths, and 1% high and 13% for 53 coordination numbers. No formation energy or thermal conductivity was compared. Those cases had ε∞ from VASP's finite field at one k-point, so the index and κ with our DFT code's ε∞ haven't been compared with measurements.", "properties": {"density": {"bar": "met", "least_change_taken_as_resolved": "12%"}, "Young's modulus": {"bar": "missed, with an error in a change of 21% (23% among films), against a bar of 11% and 64% for predicting no change", "least_change_taken_as_resolved": "26%"}, "refractive index": {"bar": "missed, with an error in a change of 4.1% among films, against a bar of 3.5% and 19% for predicting no change", "least_change_taken_as_resolved": "7%"}, "dielectric constant κ": {"bar": "missed, with an error in a change of 37% (45% among films), against a bar of 15% and 90% for predicting no change", "least_change_taken_as_resolved": "57%"}, "mean bond length": {"bar": "missed, with an error in a change of 2.7% among films, against a bar of 2% and 22% for predicting no change", "least_change_taken_as_resolved": "4%"}, "mean coordination number": {"bar": "missed, with an error in a change of 13% (15% among films), against a bar of 10% and 69% for predicting no change", "least_change_taken_as_resolved": "17%"}}}, "atoms_in_the_cell": {"Ga": 8, "O": 64, "Sn": 17, "Zn": 8, "Zr": 5}, "density_g_per_cm3": 6.06, "youngs_modulus_gpa": 137.838, "mean_coordination": 5.5, "mean_bond_length_angstrom": 2.044, "formation_energy_ev_per_atom": -2.046, "static_dielectric_constant": 15.203, "refractive_index": 2.088, "bulk_modulus_gpa": 130.352, "shear_modulus_gpa": 52.063, "electronic_dielectric_constant": 4.195, "hse06_gap_between_levels_at_gamma_ev": 2.767, "failures": [], "structure_from_the_learned_potential": {"cubic_cell_side_angstrom": 10.788, "positions_angstrom": {"Ga": [[1.627, 9.635, 8.893], [10.155, 0.676, 2.951], [10.553, 9.975, 6.692], [2.448, 3.378, 10.705], [10.426, 9.411, 0.297], [6.646, 2.071, 7.233], [7.666, 8.21, 0.175], [5.22, 1.89, 4.385]], "O": [[5.634, 3.32, 8.276], [5.627, 5.851, 2.254], [2.904, 5.73, 6.748], [9.136, 5.336, 8.836], [0.301, 4.093, 5.618], [3.7, 2.494, 3.424], [9.531, 9.292, 5.304], [5.549, 8.797, 7.704], [0.005, 3.056, 7.859], [6.066, 0.626, 3.244], [8.616, 4.746, 4.059], [2.174, 4.403, 9.202], [7.481, 6.264, 0.394], [9.891, 0.209, 10.331], [0.992, 6.227, 0.091], [2.983, 3.105, 7.042], [6.359, 5.506, 6.975], [1.527, 0.734, 8.714], [5.986, 7.789, 10.028], [0.661, 2.817, 0.083], [6.618, 9.14, 4.929], [2.731, 8.168, 8.503], [0.852, 10.458, 3.888], [4.124, 0.048, 7.758], [9.621, 7.067, 3.208], [9.786, 0.751, 7.323], [3.11, 6.004, 3.404], [8.696, 2.588, 9.825], [10.753, 8.918, 8.21], [6.895, 6.615, 4.39], [3.031, 0.107, 2.231], [0.713, 2.003, 2.809], [0.843, 6.366, 7.929], [3.985, 8.172, 5.492], [4.346, 10.107, 0.084], [1.473, 9.391, 10.739], [4.869, 5.125, 4.936], [6.334, 1.627, 0.833], [3.464, 7.203, 0.5], [5.505, 2.939, 5.915], [1.234, 1.592, 5.608], [6.324, 3.337, 3.539], [3.245, 4.585, 1.08], [7.42, 8.189, 2.05], [9.42, 6.482, 6.246], [8.027, 8.048, 7.781], [4.587, 8.563, 2.722], [7.241, 9.946, 10.558], [4.382, 5.766, 9.097], [8.09, 3.076, 6.386], [9.448, 8.005, 10.408], [6.546, 0.573, 6.168], [6.424, 1.006, 8.915], [0.92, 7.352, 5.014], [3.706, 2.074, 10.648], [9.915, 9.801, 2.067], [0.594, 4.885, 2.762], [8.933, 4.558, 1.389], [9.211, 1.24, 4.488], [3.816, 0.558, 5.193], [1.696, 9.813, 6.626], [1.574, 8.089, 2.329], [9.098, 1.816, 1.827], [6.265, 4.221, 10.673]], "Sn": [[8.246, 4.506, 10.299], [9.701, 7.151, 8.341], [10.481, 3.381, 1.782], [2.255, 1.122, 3.799], [10.521, 1.706, 9.267], [6.904, 4.5, 5.183], [1.387, 4.402, 7.345], [5.511, 2.477, 10.022], [5.102, 9.897, 6.113], [10.003, 2.341, 6.035], [2.621, 1.075, 6.981], [4.549, 4.545, 7.05], [1.953, 6.091, 1.816], [5.613, 9.883, 9.363], [2.434, 6.424, 9.516], [4.823, 6.953, 3.948], [3.098, 9.085, 1.33]], "Zn": [[7.328, 2.127, 2.504], [8.056, 0.888, 10.761], [4.648, 0.857, 1.504], [6.361, 7.073, 8.103], [7.942, 7.796, 5.79], [7.992, 10.636, 5.143], [4.237, 4.32, 3.017], [6.32, 9.493, 2.946]], "Zr": [[5.308, 6.09, 0.201], [2.269, 7.716, 6.467], [10.293, 5.715, 4.687], [0.068, 8.658, 3.601], [7.841, 6.221, 2.511]]}}, "structure_relaxed_by_dft": {"cubic_cell_side_angstrom": 10.786, "positions_angstrom": {"Ga": [[1.65, 9.644, 8.896], [10.157, 0.678, 2.95], [10.549, 9.971, 6.69], [2.45, 3.372, 10.701], [10.432, 9.402, 0.296], [6.64, 2.074, 7.234], [7.667, 8.205, 0.167], [5.24, 1.88, 4.401]], "O": [[5.609, 3.316, 8.283], [5.619, 5.853, 2.253], [2.9, 5.734, 6.733], [9.134, 5.334, 8.834], [0.308, 4.09, 5.609], [3.71, 2.483, 3.419], [9.521, 9.289, 5.295], [5.577, 8.805, 7.692], [0.005, 3.063, 7.857], [6.078, 0.622, 3.234], [8.622, 4.73, 4.048], [2.174, 4.402, 9.198], [7.47, 6.252, 0.39], [9.89, 0.206, 10.324], [0.989, 6.227, 0.092], [2.98, 3.106, 7.04], [6.37, 5.5, 6.985], [1.519, 0.75, 8.709], [5.975, 7.784, 10.019], [0.652, 2.821, 0.08], [6.61, 9.133, 4.927], [2.743, 8.167, 8.502], [0.848, 10.462, 3.881], [4.102, 0.028, 7.769], [9.62, 7.062, 3.194], [9.779, 0.755, 7.324], [3.103, 6.002, 3.414], [8.685, 2.587, 9.82], [10.774, 8.908, 8.209], [6.907, 6.61, 4.386], [3.026, 0.103, 2.238], [0.718, 2.022, 2.818], [0.844, 6.36, 7.929], [3.981, 8.171, 5.494], [4.347, 10.106, 0.09], [1.486, 9.393, 10.745], [4.87, 5.136, 4.95], [6.339, 1.64, 0.839], [3.464, 7.202, 0.503], [5.501, 2.96, 5.924], [1.231, 1.598, 5.606], [6.327, 3.336, 3.549], [3.253, 4.588, 1.076], [7.417, 8.183, 2.046], [9.417, 6.474, 6.24], [8.037, 8.054, 7.787], [4.581, 8.562, 2.728], [7.233, 9.948, 10.567], [4.377, 5.766, 9.079], [8.095, 3.071, 6.395], [9.453, 7.992, 10.396], [6.51, 0.599, 6.12], [6.411, 0.993, 8.898], [0.917, 7.347, 5.014], [3.705, 2.058, 10.656], [9.904, 9.794, 2.065], [0.589, 4.894, 2.76], [8.934, 4.559, 1.385], [9.209, 1.247, 4.489], [3.81, 0.556, 5.193], [1.699, 9.82, 6.607], [1.573, 8.09, 2.333], [9.098, 1.817, 1.823], [6.254, 4.219, 10.659]], "Sn": [[8.238, 4.504, 10.293], [9.706, 7.147, 8.338], [10.482, 3.384, 1.781], [2.258, 1.124, 3.801], [10.51, 1.71, 9.262], [6.913, 4.505, 5.192], [1.388, 4.403, 7.34], [5.512, 2.463, 10.023], [5.09, 9.892, 6.108], [10.003, 2.342, 6.036], [2.619, 1.079, 6.979], [4.547, 4.557, 7.057], [1.956, 6.094, 1.818], [5.608, 9.874, 9.365], [2.434, 6.426, 9.518], [4.819, 6.95, 3.95], [3.099, 9.086, 1.334]], "Zn": [[7.332, 2.143, 2.502], [8.067, 0.877, 0.006], [4.654, 0.858, 1.525], [6.369, 7.067, 8.104], [7.94, 7.797, 5.792], [7.982, 10.636, 5.136], [4.233, 4.31, 3.036], [6.325, 9.491, 2.936]], "Zr": [[5.3, 6.075, 0.197], [2.261, 7.72, 6.468], [10.3, 5.711, 4.677], [0.061, 8.654, 3.602], [7.839, 6.214, 2.507]]}}, "run_times": ["r²SCAN response to a field in our DFT code, 4 runs (100 to 102 atoms): 28 to 36 s each on one H100."]}